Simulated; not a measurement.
{"formula": "RbNaCoBr4", "space_group": "P2_1/m", "property": "refractive index and optical absorption", "method": {"name": "r²SCAN+U+rVV10 by independent particles, moved to HSE06's gap, without excitons, local fields, phonons or spin–orbit coupling", "program": "dft", "known_error": "We have no test on magnets, and in our tests on 54 other crystals with direct gaps over 1.2 eV, it missed the refractive index measured below the gap by 3% on average."}, "notes": ["In a magnet one shift for all transitions is crude, and those within an ion's own shell, which colour many such crystals, are missing.", "The onsets share the error of HSE06's gap. In our tests on 44 magnetic insulators of 3d metals, HSE06 missed the measured gap, mostly an edge of absorption, by 0.7 eV on average, and was usually too wide.", "The remaining notes are on the crystal's structure and ground state.", "In our tests on five chlorides and bromides, the gap in r²SCAN with a U was up to 1.5 eV too narrow.", "r²SCAN+U+rVV10 can choose the wrong magnetic order, or give one to a crystal that really has none."], "values": {"refractive_index_at_long_wavelengths": 1.72, "electronic_permittivity": 2.98, "refractive_index_at_589_nm": 1.76, "refractive_index_at_589_nm_by_polarisation": {"along b": 1.75, "at 28° from c": 1.76, "at 46° from a": 1.76}, "birefringence_at_long_wavelengths": 0.012, "birefringence_at_589_nm": 0.012, "abbe_number": 31, "onset_of_direct_absorption_at_1_per_μm_eV": 4.32, "onset_above_band_gap_eV": 0.08, "onset_of_direct_absorption_at_10_per_μm_eV": 4.54, "direct_absorption_at_589_nm_per_μm": 0, "efficiency_of_an_ideal_solar_cell_0.5_μm_thick_by_direct_absorption_percent": 0.0}, "structure": {"cell": {"a": 6.922, "b": 7.305, "c": 9.046, "beta": 107.93}, "sites": [["Rb", "2e", 0.2577, 0.25, 0.4416], ["Na", "2e", 0.2735, 0.25, 0.9437], ["Co", "2e", 0.7201, 0.25, 0.8233], ["Br", "2e", 0.9036, 0.25, 0.6357], ["Br", "2e", 0.9477, 0.25, 0.0825], ["Br", "4f", 0.4866, -0.0046, 0.7784]], "relaxed_in": "r²SCAN+U+rVV10 (U = 2.3 eV on Co)", "starting_structure": "a calculated one from the Alexandria database"}, "ground_state": {"method": "r²SCAN+U+rVV10", "program": "dft", "energy_above_hull_meV_per_atom": 26, "magnetic_order": "antiferromagnetic"}, "notes_on_the_results": {"notes": ["Every transition is moved up by 0.97 eV, which makes the least direct gap 4.24 eV, as in HSE06. That is also its band gap.", "The transition across r²SCAN+U+rVV10's least direct gap is forbidden or nearly so: its Kane energy 2|p|²/m is under 0.01 eV. The first transition at that point whose mean Kane energy is 1 eV or more lies 2.39 eV higher.", "The polarisations' onsets lie close together: their spread, from where one reaches 1 per μm to where all do, is 0.08 eV.", "Up to 11 eV, the mean ε₂, smoothed by 0.1 eV, has peaks of 1.0 at 5.0 eV, 2.6 at 7.5 eV, 4.3 at 8.7 eV and 4.6 at 9.9 eV."]}, "run_times": {"this_property": ["HSE06 single point with band energies (28 atoms, 9 k-points, bands at 7 k-points, spin-polarised): 89 s on 32 vCPUs (Intel Xeon).", "r²SCAN+U+rVV10 single point with independent-particle optics (28 atoms, 45 k-points, 297 bands, k·p interpolation between the k-points, spin-polarised): 4.0 min on 16 vCPUs (Intel Xeon).", "r²SCAN+U+rVV10 single point with independent-particle optics (28 atoms, 45 k-points, 1 k-point for the optics, 83 empty bands, spin-polarised): 4.1 min on 16 vCPUs (Intel Xeon).", "Together these used 2.9 vCPU-hours."]}}